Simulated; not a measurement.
{"fragment": "AlCpCl", "formula": "AlC5H5Cl", "abbreviations": {"Cp": "cyclopentadienyl, C5H5"}, "face": "NiAl(100)", "about": "Part of a network of reactions for the thermal atomic layer deposition of NiAl on itself. The slab was cut from the crystal at rev-vdW-DF2's lattice (a = 2.881 Å), and is 8.6 Å thick, with its lowest 57% of atoms held and Al outermost. In rev-vdW-DF2 its surface energy is 26% above that of the lowest face that was tried, (110), at chemical potentials midway between those of the film's equilibria with its two neighbouring solids. In rev-vdW-DF2's tests of this slab with Cl, CO and an adatom, a finer k-mesh than the energies' moved an energy of adsorption by up to 0.02 eV (1.4%), a wider cell (where the site was the same) by 0.007 eV (0.4%), and more held layers by 0.03 eV (1.9%), where the percentages are of those energies' mean size.", "method": "Plane-wave PAW DFT. rev-vdW-DF2 made the structures and vibrations, from starts that learned potentials proposed, and r²SCAN+rVV10, optB88-vdW and RPBE are single points on those structures. optB88-vdW is close kin to rev-vdW-DF2, so their agreement shows little, and RPBE has no dispersion, so it binds large fragments too weakly. A star marks what is adsorbed. Each fragment is alone in its cell on a clean face, where a film that grows is crowded and rough. Energies are electronic, with no zero-point energy unless they say so. The slab is Al48Ni36, with its lowest 48 atoms held, in a cell of 1.00 nm² by 25 Å, with a dipole correction. Its k-mesh is 2×2 shifted for structures and 3×3 shifted for energies, which are extrapolated from a Gaussian smearing of 0.2 eV. Each energy had a search for lower electronic states. rev-vdW-DF2's also tested for a magnet, and the other methods have spin only where it found one. Free molecules and solids were relaxed in rev-vdW-DF2 too, in cells and meshes of their own, and each method has one cutoff for them and the slab. Atoms count as bonded within 1.22 times the sum of their covalent radii plus 0.1 Å, and hollows of different stacking aren't told apart. Wavenumbers are with the slab held still, so by the reduced mass the stretch of a bond to one of its atoms is too low, by up to about half where that atom is much the lighter.", "search": "The learned potential PET-MAD relaxed 112 starts, which were made by docking it at random sites. It then tried 96 changes to the lowest. Another learned potential relaxed 144 more starts. DFT relaxed 3 of the proposed structures.", "known_errors": ["Against 9 binding energies of H, O and small molecules on Ru, Rh and Ir, derived from measurements, the mean absolute error was 0.33 eV (29% of the mean size) in rev-vdW-DF2, 0.49 (43%) in r²SCAN+rVV10, 0.33 (29%) in optB88-vdW and 0.29 (25%) in RPBE. In rev-vdW-DF2, all of them were too strong. RPBE's error is mostly that of NH₃ and two alkanes, which it binds too weakly or not at all. In rev-vdW-DF2, 7 differences between them of over 0.2 eV (0.61 on average) were 25% off, and 100% had the right sign. So rev-vdW-DF2 missed our pass mark (0.2 eV and 25%, with differences under 50% off and 85% right in sign). Trends between faces are barely tested. No measured case had a halogen, a precursor or a large ligand, or was on Mo or a compound.", "In all 26 whole reactions that were checked against tabulated enthalpies (of metal halides, carbonyls and RuO₄), all four methods put the way from the gaseous precursor to the film too far uphill, by a mean 1.6 to 1.9 eV a molecule (47% to 57% of the mean size). Their spread doesn't show this error, and how it's shared among the steps is unknown.", "A random 75 early fragments were searched again, about three times as hard and from another seed. In rev-vdW-DF2 that found a state over 0.1 eV lower (3% of a mean formation energy) in 6 of them, by at most 0.8 eV. The larger ones among them had had about 50 to 65 starts on PET-MAD, where later ones have 112."], "first_starts_that_became_something_else_on_PET-MAD": {"Al(Cp)* + Cl*": 42, "AlCl* + (Cp)*": 1, "Al(cyclo[CCHCHCHCH])* + Cl* + H*": 1}, "formation_energy_eV": {"reaction": "Al(solid) + 5 CH4(g) + HCl(g) → AlCpCl* + 8 H2(g)", "rev-vdW-DF2": 2.23, "r²SCAN+rVV10": 2.89, "optB88-vdW": 1.98, "RPBE": 4.35, "range": "2.37 eV, 83% of their mean size (0.91 eV without RPBE)", "signs": "agree"}, "in_rev-vdW-DF2": {"bonded": "Al to 3 Al; C to 1 Al (×4); Cl to 1 Al", "bonds_to_the_slab_Å": {"Al1–Al(s)": [2.54, 3.01, 3.03], "C2–Al(s)": [2.06], "C4–Al(s)": [2.03], "C6–Al(s)": [2.04], "C8–Al(s)": [2.05], "Cl12–Al(s)": [2.37]}, "own_bonds_Å": {"C2–C4": 1.56, "C4–C6": 1.57, "C6–C8": 1.57, "Al1–C10": 1.97, "C2–C10": 1.54, "C8–C10": 1.54, "Al1–Cl12": 2.34}, "bader_charge_e": -3.13, "bader_charges_e": {"Al1": 0.93, "C2": -0.61, "C4": -0.62, "C6": -0.61, "C8": -0.6, "C10": -0.64, "Cl12": -0.91}, "work_function_eV": {"clean": 4.22, "with_it": 4.15}, "largest_move_of_a_slab_atom_Å": 0.15, "poses_and_their_eV_above_it_on_the_structures_mesh": [["Al to 3 Al; C to 1 Al (×4); Cl to 1 Al", 0.0], ["Al to 2 Al; C to 1 Al (×4)", 0.2]], "structure_Å": "Al1 0.00 0.00 2.08; C2 1.63 -2.18 1.98; H3 1.01 -2.93 2.50; C4 3.12 -2.63 1.85; H5 3.40 -3.28 2.70; C6 3.96 -1.30 1.88; H7 4.64 -1.31 2.75; C8 2.90 -0.15 2.01; H9 3.29 0.71 2.58; C10 1.69 -0.82 2.69; H11 1.84 -0.92 3.79; Cl12 0.12 2.32 2.35; Al(s) 0.14 2.15 -0.02; Al(s) -1.54 -0.38 0.10; Al(s) 0.99 -2.00 0.03; Al(s) 3.37 -3.56 0.07; Al(s) 4.95 -1.15 0.10; Al(s) 2.58 0.43 0.08"}, "notes_on_the_results": {"doubts": ["It has a ring that lies on the slab, and holds its Al by only one carbon, so it's well on the way to splitting."]}, "run_times": ["a search for a fragment's poses with the learned potential PET-MAD (96 atoms): 774 s on 16 vCPUs (AMD EPYC).", "relaxations with a learned potential, and not DFT (96 atoms): 28 s on one shared H100.", "rev-vdW-DF2 relaxation of a slab, 4 runs (84 to 96 atoms): 53 to 126 s each on 16 vCPUs (AMD EPYC, Intel Xeon).", "rev-vdW-DF2 single point on a slab, with a search for lower electronic states, 3 runs (84 to 96 atoms): 25 to 516 s each on 16 vCPUs (AMD EPYC, Intel Xeon).", "r²SCAN+rVV10 single point on a slab, with a search for lower electronic states, 2 runs (84 to 96 atoms): 156 to 214 s each on 16 vCPUs (Intel Xeon).", "optB88-vdW single point on a slab, with a search for lower electronic states, 2 runs (84 to 96 atoms): 37 to 53 s each on 16 vCPUs (AMD EPYC).", "RPBE single point on a slab, with a search for lower electronic states, 2 runs (84 to 96 atoms): 23 to 58 s each on 16 vCPUs (AMD EPYC, Intel Xeon).", "rev-vdW-DF2 force constants of an adsorbate by finite differences in the DFT code, 2 runs (96 atoms): 1,339 to 1,422 s each on 16 vCPUs (Intel Xeon)."]}